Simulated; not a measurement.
{"formula": "C18H15Br2NO2", "space_group": "Pc", "property": "spin–orbit splittings at the band edges", "method": {"name": "r²SCAN with spin–orbit coupling", "program": "dft", "known_error": "In our tests on 11 semiconductors with no atom heavier than tellurium, r²SCAN's split-off energies were typically 5% under the measured ones (in Carrier and Wei, arXiv:cond-mat/0403409), while its gaps are usually too narrow, and its spin splittings have had only one test against measurement (Sakano et al., arXiv:1205.3005)."}, "notes": ["The bands, and so the gap, were made self-consistent with spin–orbit coupling, with no atom moved.", "Coordinates of k are in the reciprocal axes of the conventional cell.", "The remaining notes are on the crystal's structure and ground state.", "In a crystal of molecules, the gap in r²SCAN+rVV10 was typically 35 to 45% narrower than by G₀W₀ in our tests."], "values": {"r²SCAN_gap_without_the_coupling_eV": 2.39, "r²SCAN_gap_with_the_coupling_eV": 2.39, "valence_top_at": "near k = (0, 0.5, 0.17)", "conduction_bottom_at": "zone-boundary point k = (0.5, 0, 0)", "valence_spin_splitting_meV": 1, "valence_spin_splitting_coefficient_α_eV_Å": "under 0.05", "conduction_spin_splitting_meV": 0, "conduction_spin_splitting_coefficient_α_eV_Å": "under 0.05"}, "structure": {"cell": {"a": 9.156, "b": 4.797, "c": 18.776, "beta": 91.98}, "sites": [["C", "2a", 0, 0.0745, 0], ["C", "2a", 0.1315, 0.0414, 0.5397], ["C", "2a", 0.1577, 0.1341, 0.7775], ["C", "2a", 0.1883, 0.0063, 0.7134], ["C", "2a", 0.2536, 0.3347, 0.805], ["C", "2a", 0.315, 0.0724, 0.6773], ["C", "2a", 0.3506, 0.0744, 0.1116], ["C", "2a", 0.3784, 0.409, 0.7697], ["C", "2a", 0.4077, 0.2778, 0.706], ["C", "2a", 0.485, 0.1716, 0.0961], ["C", "2a", 0.5188, 0.2995, 0.0245], ["C", "2a", 0.5246, 0.0894, 0.9645], ["C", "2a", 0.6147, 0.2167, 0.1415], ["C", "2a", 0.6475, 0.1729, 0.2139], ["C", "2a", 0.711, 0.3783, 0.102], ["C", "2a", 0.7714, 0.2973, 0.2438], ["C", "2a", 0.8392, 0.4903, 0.1314], ["C", "2a", 0.8682, 0.4511, 0.2039], ["H", "2a", 0.0028, -0.0055, 0.4447], ["H", "2a", 0.061, 0.0767, 0.8058], ["H", "2a", 0.1141, 0.1506, 0.1917], ["H", "2a", 0.2128, 0.3512, 0.055], ["H", "2a", 0.4165, 0.0006, 0.4542], ["H", "2a", 0.4512, 0.433, 0.2917], ["H", "2a", 0.4441, 0.4704, 0.0102], ["H", "2a", 0.5048, 0.3347, 0.6781], ["H", "2a", 0.5596, 0.191, 0.916], ["H", "2a", 0.5765, 0.0535, 0.247], ["H", "2a", 0.6011, 0.0778, 0.4788], ["H", "2a", 0.9138, 0.3917, 0.5995], ["H", "2a", 0.9018, 0.0136, 0.5225], ["H", "2a", 0.9647, 0.4573, 0.7292], ["H", "2a", 0.9945, 0.3009, 1.0013], ["O", "2a", 0.1475, 0.2955, 0.548], ["O", "2a", 0.6631, 0.4268, 0.0345], ["N", "2a", 0.231, 0.1447, 0.0651], ["Br", "2a", 0.2139, 0.5129, 0.8924], ["Br", "2a", 0.8044, 0.2689, 0.3442]], "relaxed_in": "r²SCAN+rVV10", "starting_structure": "a measured one from the Crystallography Open Database"}, "ground_state": {"method": "r²SCAN+rVV10", "program": "dft", "energy_above_hull_meV_per_atom": 240, "magnetic_order": "none"}, "notes_on_the_results": {"notes": ["Without the coupling, neither edge is a threefold level that lies clear of the other bands, so no split-off energy is given.", "Spins at the valence edge: the band's two branches lie within 1 meV of each other. Near the zone-boundary point k = (0, 0.5, 0) they have no splitting that is linear in k, or one with a coefficient under 0.05 eV Å. The fit gives about 0.005, which is too small to be resolved here.", "Spins at the conduction edge: the band's two branches lie within 1 meV of each other. Near the zone-boundary point k = (0.5, 0, 0) they have no splitting that is linear in k, or one with a coefficient under 0.05 eV Å. The fit gives about 0.012, which is too small to be resolved here.", "The remaining notes are on the crystal's structure and ground state.", "Its volume ends 5% smaller than in the measured structure from which it began. The calculation leaves out thermal and zero-point expansion."]}, "run_times": {"this_property": ["r²SCAN single point, 2 runs (76 atoms): 19 s (12 k-points) and 57 s (48 k-points) on 16 vCPUs (Intel Xeon).", "r²SCAN single point with band energies, 3 runs (76 atoms, 12 k-points): from 42 s (bands at 34 k-points) to 70 s (bands at 63 k-points) on 16 vCPUs (Intel Xeon), summing to 2.7 min.", "r²SCAN+SOC single point with band energies (76 atoms, 12 k-points, with a search for the band edges over many further k-points): 5.8 min on 16 vCPUs (Intel Xeon).", "Together these used 2.6 vCPU-hours."]}}